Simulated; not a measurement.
{"formula": "InO(OH)", "space_group": "P2_13", "property": "effective masses", "method": {"name": "r²SCAN without spin–orbit coupling or phonons, as the bare bands' conductivity masses, averaged over each edge's carriers at 300 K", "program": "The DFT code and BoltzTraP2 26.3.1", "known_error": "In our tests against HSE06 with spin–orbit coupling, r²SCAN's mean masses were 8% off for the electrons of 12 semiconductors and 13% off for the holes of nine, which were mostly too light."}, "notes": ["The distance to the next band is the least at one k-point, among the states within 0.1 eV of the edge.", "Coordinates of k are in the reciprocal axes of the conventional cell.", "The remaining notes are on the crystal's structure and ground state.", "The gap of an oxide of Zn, Cd, In or tetravalent Sn in r²SCAN is often half the real one."], "values": {"electron_mass_mₑ": 0.24, "electron_density_of_states_mass_mₑ": 0.24, "effective_density_of_conduction_states_at_300_K_per_cm3": 2.9e+18, "conduction_bottom_at": "Γ", "distance_to_the_next_conduction_band_eV": 4.96, "hole_mass_mₑ": 2.5, "hole_density_of_states_mass_mₑ": 14, "effective_density_of_valence_states_at_300_K_per_cm3": 1.4e+21, "valence_top_at": "near k = (0.32, 0, 0.18)", "distance_to_the_next_valence_band_eV": 0.0}, "structure": {"cell": {"a": 5.343}, "sites": [["In", "4a", 0.011, 0.011, 0.011], ["O", "4a", 0.3628, 0.3628, 0.3628], ["O", "4a", 0.6355, 0.6355, 0.6355], ["H", "4a", 0.4742, 0.4742, 0.4742]], "relaxed_in": "r²SCAN", "starting_structure": "a calculated one from the Open Quantum Materials Database"}, "ground_state": {"method": "r²SCAN", "program": "dft", "energy_above_hull_meV_per_atom": 35, "magnetic_order": "none"}, "notes_on_the_results": {"notes": ["The remaining notes are on the crystal's structure and ground state.", "The crystal lies 35 meV per atom above another structure of this formula, a measured one (COD 1527723) in space group Pmn2_1."]}, "run_times": {"this_property": ["r²SCAN single point with band energies, 3 runs (16 atoms, 54 k-points): from 5 s (bands at 1 k-point) to 21 s (bands at 89 k-points) on 4 vCPUs (AMD EPYC), summing to 38 s.", "r²SCAN single point with band energies, 4 runs (16 atoms, 54 k-points): from 9 s (bands at 252 k-points) to 21 s (bands at 320 k-points) on 16 vCPUs (AMD EPYC), summing to 51 s.", "BoltzTraP2, band interpolation and Boltzmann transport (16 atoms, 9 bands, 535 irreducible k-points): 25 s on 4 vCPUs (AMD EPYC).", "Together these used 18 vCPU-minutes."]}}